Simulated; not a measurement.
{"formula": "Mg12RhCu6", "space_group": "Im-3", "property": "electric field gradients and quadrupole couplings", "method": {"name": "r²SCAN", "program": "dft", "known_error": "In our tests on 74 crystals, 83 quadrupole couplings of various elements lay typically 10% from the measured ones, and within 25% four times in five, though small ones can be far off."}, "notes": ["The gradients are for atoms at rest. Vzz is the tensor's principal value of largest size. A coupling is the size of eQVzz/h, for the isotope's tabulated quadrupole moment Q (Stone, IAEA, INDC(NDS)-0833, 2021)."], "caution": "Some of these results are doubtful; see the notes after them.", "values": {"sites": {"Mg": {"Vzz_1e21_V_per_m2": 1.32, "asymmetry": 0.93, "isotope": "25Mg", "quadrupole_coupling_size_MHz": 6.34, "highest_NQR_line_MHz": 1.7}, "Rh": {"Vzz_1e21_V_per_m2": 0.0}, "Cu": {"Vzz_1e21_V_per_m2": 1.37, "asymmetry": 0.94, "Vzz_axis": "along ⟨100⟩", "isotope": "63Cu", "quadrupole_coupling_size_MHz": 7.27, "highest_NQR_line_MHz": 4.14}}}, "structure": {"cell": {"a": 8.706}, "sites": [["Mg", "24g", 0, 0.1773, 0.2769], ["Rh", "2a", 0, 0, 0], ["Cu", "12e", 0.1374, 0, 0.5]], "relaxed_in": "r²SCAN", "starting_structure": "a calculated one from the Alexandria database"}, "ground_state": {"method": "r²SCAN", "program": "dft", "energy_above_hull_meV_per_atom": 80, "magnetic_order": "none"}, "notes_on_the_results": {"notes": ["By Löwdin's projections, Cu's d orbitals hold 9.87 electrons, and dxy + dx²−y² − (dxz + dyz)/2 − dz² is 0.00, with z along the axis of Vzz. These counts move charge from anions to cations, so they compare only between sites with like neighbours, and to about 0.03 electron. A positive imbalance makes Vzz more positive, but uneven p orbitals, which aren't counted, often outweigh it.", "At Mg, a coarser mesh of k-points may change the gradient by up to a quarter, or by 0.04 × 10²¹ V/m² where it is small.", "Where the asymmetry is near 1, Vzz's sign and axis say little."]}, "run_times": {"this_property": ["r²SCAN single point with electric field gradients (19 atoms, 9×9×9 k-mesh): 9 s on 16 vCPUs (Intel Xeon).", "r²SCAN single point with electric field gradients (19 atoms, 256 k-points): 38 s on 4 vCPUs (Intel Xeon).", "r²SCAN single point (19 atoms, 256 k-points): 55 s on 4 vCPUs (Intel Xeon).", "Together these used 8.6 vCPU-minutes."]}}